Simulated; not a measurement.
{"formula": "Mn3Fe2Nb(PO4)6", "space_group": "P1", "property": "electric field gradients and quadrupole couplings", "method": {"name": "r²SCAN+U (U = 1.7 eV on Mn and 2.5 eV on Fe)", "program": "dft", "known_error": "In our tests on 74 crystals, none a known magnet or with a U, 83 quadrupole couplings lay typically 10% from the measured ones, but small ones can be far off, and in four salts with nearly degenerate d orbitals Fe's Mössbauer splittings were mostly 1.6 to 3 times too large."}, "notes": ["The gradients are for atoms at rest. Vzz is the tensor's principal value of largest size. A coupling is the size of eQVzz/h, for the isotope's tabulated quadrupole moment Q (Stone, IAEA, INDC(NDS)-0833, 2021). A site's number counts its element's sites in the structure's order.", "The gradients are those of the magnetic state, whose order, uneven filling of the orbitals or slight distortion can give a site a gradient or an asymmetry that the structure's symmetry forbids. Where it makes a site's atoms differ, the largest is given. An NQR line leaves out the hyperfine field of that order, which would split it.", "The remaining notes are on the crystal's structure and ground state.", "In our tests on oxides, the gap in r²SCAN with a U missed measured ones by 0.5 eV on average, and was about as often too wide as too narrow.", "r²SCAN+U can choose the wrong magnetic order, or give one to a crystal that really has none.", "With a U, an order of the d orbitals can distort a crystal far more than it really does."], "caution": "Some of these results are doubtful; see the notes after them.", "values": {"sites": {"Mn1": {"Vzz_1e21_V_per_m2": -6.99, "asymmetry": 0.16, "isotope": "55Mn", "quadrupole_coupling_size_MHz": 55.8, "highest_NQR_line_MHz": 16.6}, "Mn2": {"Vzz_1e21_V_per_m2": -4.5, "asymmetry": 0.37, "isotope": "55Mn", "quadrupole_coupling_size_MHz": 35.9, "highest_NQR_line_MHz": 10.5}, "Mn3": {"Vzz_1e21_V_per_m2": -8.58, "asymmetry": 0.11, "isotope": "55Mn", "quadrupole_coupling_size_MHz": 68.5, "highest_NQR_line_MHz": 20.5}, "Fe1": {"Vzz_1e21_V_per_m2": 15.6, "asymmetry": 0.26}, "Fe2": {"Vzz_1e21_V_per_m2": 14.1, "asymmetry": 0.23}, "Nb": {"Vzz_1e21_V_per_m2": -5.45, "asymmetry": 0.89, "Vzz_axis": "towards a neighbouring O", "isotope": "93Nb", "quadrupole_coupling_size_MHz": 42.2, "highest_NQR_line_MHz": 6.55}, "P1": {"Vzz_1e21_V_per_m2": 3.84, "asymmetry": 0.78}, "P2": {"Vzz_1e21_V_per_m2": 2.45, "asymmetry": 0.69}, "P3": {"Vzz_1e21_V_per_m2": 3.86, "asymmetry": 0.68}, "P4": {"Vzz_1e21_V_per_m2": 1.93, "asymmetry": 0.5}, "P5": {"Vzz_1e21_V_per_m2": 3.82, "asymmetry": 0.24}, "P6": {"Vzz_1e21_V_per_m2": 3.53, "asymmetry": 0.8}, "O1": {"Vzz_1e21_V_per_m2": 9.33, "asymmetry": 0.21, "isotope": "17O", "quadrupole_coupling_size_MHz": 5.78, "highest_NQR_line_MHz": 1.72}, "O2": {"Vzz_1e21_V_per_m2": 10.9, "asymmetry": 0.27, "isotope": "17O", "quadrupole_coupling_size_MHz": 6.75, "highest_NQR_line_MHz": 2.0}, "O3": {"Vzz_1e21_V_per_m2": 9.35, "asymmetry": 0.22, "isotope": "17O", "quadrupole_coupling_size_MHz": 5.79, "highest_NQR_line_MHz": 1.72}, "O4": {"Vzz_1e21_V_per_m2": 11.1, "asymmetry": 0.27, "isotope": "17O", "quadrupole_coupling_size_MHz": 6.85, "highest_NQR_line_MHz": 2.03}, "O5": {"Vzz_1e21_V_per_m2": 11.3, "asymmetry": 0.18, "isotope": "17O", "quadrupole_coupling_size_MHz": 7.02, "highest_NQR_line_MHz": 2.09}, "O6": {"Vzz_1e21_V_per_m2": 9.8, "asymmetry": 0.49, "isotope": "17O", "quadrupole_coupling_size_MHz": 6.07, "highest_NQR_line_MHz": 1.75}, "O7": {"Vzz_1e21_V_per_m2": 9.92, "asymmetry": 0.91, "isotope": "17O", "quadrupole_coupling_size_MHz": 6.14, "highest_NQR_line_MHz": 1.65}, "O8": {"Vzz_1e21_V_per_m2": 9.78, "asymmetry": 0.89, "isotope": "17O", "quadrupole_coupling_size_MHz": 6.05, "highest_NQR_line_MHz": 1.63}, "O9": {"Vzz_1e21_V_per_m2": -9.51, "asymmetry": 0.98, "isotope": "17O", "quadrupole_coupling_size_MHz": 5.89, "highest_NQR_line_MHz": 1.56}, "O10": {"Vzz_1e21_V_per_m2": 9.57, "asymmetry": 0.87, "isotope": "17O", "quadrupole_coupling_size_MHz": 5.93, "highest_NQR_line_MHz": 1.6}, "O11": {"Vzz_1e21_V_per_m2": 9.93, "asymmetry": 0.38, "isotope": "17O", "quadrupole_coupling_size_MHz": 6.15, "highest_NQR_line_MHz": 1.8}, "O12": {"Vzz_1e21_V_per_m2": 8.79, "asymmetry": 0.16, "isotope": "17O", "quadrupole_coupling_size_MHz": 5.44, "highest_NQR_line_MHz": 1.62}, "O13": {"Vzz_1e21_V_per_m2": 9.34, "asymmetry": 0.11, "isotope": "17O", "quadrupole_coupling_size_MHz": 5.78, "highest_NQR_line_MHz": 1.73}, "O14": {"Vzz_1e21_V_per_m2": 9.63, "asymmetry": 0.16, "isotope": "17O", "quadrupole_coupling_size_MHz": 5.96, "highest_NQR_line_MHz": 1.78}, "O15": {"Vzz_1e21_V_per_m2": 10.9, "asymmetry": 0.2, "isotope": "17O", "quadrupole_coupling_size_MHz": 6.74, "highest_NQR_line_MHz": 2.01}, "O16": {"Vzz_1e21_V_per_m2": 10.9, "asymmetry": 0.24, "isotope": "17O", "quadrupole_coupling_size_MHz": 6.78, "highest_NQR_line_MHz": 2.01}, "O17": {"Vzz_1e21_V_per_m2": 9.3, "asymmetry": 0.09, "isotope": "17O", "quadrupole_coupling_size_MHz": 5.76, "highest_NQR_line_MHz": 1.72}, "O18": {"Vzz_1e21_V_per_m2": 9.56, "asymmetry": 0.43, "isotope": "17O", "quadrupole_coupling_size_MHz": 5.91, "highest_NQR_line_MHz": 1.72}, "O19": {"Vzz_1e21_V_per_m2": 9.66, "asymmetry": 0.83, "isotope": "17O", "quadrupole_coupling_size_MHz": 5.98, "highest_NQR_line_MHz": 1.63}, "O20": {"Vzz_1e21_V_per_m2": 9.78, "asymmetry": 0.83, "isotope": "17O", "quadrupole_coupling_size_MHz": 6.05, "highest_NQR_line_MHz": 1.65}, "O21": {"Vzz_1e21_V_per_m2": 9.19, "asymmetry": 0.27, "isotope": "17O", "quadrupole_coupling_size_MHz": 5.69, "highest_NQR_line_MHz": 1.68}, "O22": {"Vzz_1e21_V_per_m2": 9.0, "asymmetry": 0.53, "isotope": "17O", "quadrupole_coupling_size_MHz": 5.57, "highest_NQR_line_MHz": 1.59}, "O23": {"Vzz_1e21_V_per_m2": 9.19, "asymmetry": 0.69, "isotope": "17O", "quadrupole_coupling_size_MHz": 5.69, "highest_NQR_line_MHz": 1.58}, "O24": {"Vzz_1e21_V_per_m2": 11.4, "asymmetry": 0.14, "isotope": "17O", "quadrupole_coupling_size_MHz": 7.07, "highest_NQR_line_MHz": 2.11}}}, "structure": {"cell": {"a": 8.238, "b": 8.514, "c": 8.633, "alpha": 60.82, "beta": 62.09, "gamma": 89.42}, "sites": [["Mn", "1a", 0, 0, 0], ["Mn", "1a", 0.1359, 0.6974, 0.5899], ["Mn", "1a", 0.5053, 0.4986, 0.9981], ["Fe", "1a", 0.0858, 0.378, 0.2552], ["Fe", "1a", 0.5721, 0.851, 0.2904], ["Nb", "1a", 0.6398, 0.211, 0.5767], ["P", "1a", 0.2921, 0.3951, 0.504], ["P", "1a", 0.317, 0.8092, 0.788], ["P", "1a", 0.3285, 0.1098, 0.074], ["P", "1a", 0.8146, 0.8793, 0.8067], ["P", "1a", 0.8187, 0.6064, 0.501], ["P", "1a", 0.8256, 0.3082, 0.0838], ["O", "1a", 0.0029, 0.4599, 0.8916], ["O", "1a", 0.0135, 0.6678, 0.4638], ["O", "1a", 0.126, 0.247, 0.7119], ["O", "1a", 0.1401, 0.0397, 0.107], ["O", "1a", 0.1425, 0.855, 0.9058], ["O", "1a", 0.2742, 0.4175, 0.3264], ["O", "1a", 0.3131, 0.6186, 0.9536], ["O", "1a", 0.3152, 0.2786, 0.0975], ["O", "1a", 0.3303, 0.5883, 0.4761], ["O", "1a", 0.3325, 0.7979, 0.6092], ["O", "1a", 0.3804, 0.962, 0.2192], ["O", "1a", 0.4829, 0.3412, 0.48], ["O", "1a", 0.4908, 0.1789, 0.8432], ["O", "1a", 0.4994, 0.9677, 0.6732], ["O", "1a", 0.6303, 0.7305, 0.923], ["O", "1a", 0.6368, 0.351, 0.117], ["O", "1a", 0.6545, 0.5326, 0.7176], ["O", "1a", 0.7833, 0.7581, 0.338], ["O", "1a", 0.8072, 0.1153, 0.1086], ["O", "1a", 0.8084, 0.9013, 0.9765], ["O", "1a", 0.8153, 0.0748, 0.6454], ["O", "1a", 0.8344, 0.4402, 0.4615], ["O", "1a", 0.8384, 0.2758, 0.2761], ["O", "1a", 0.9925, 0.8439, 0.6769]], "relaxed_in": "r²SCAN+U (U = 1.7 eV on Mn and 2.5 eV on Fe)", "starting_structure": "a calculated one from the Materials Project"}, "ground_state": {"method": "r²SCAN+U", "program": "dft", "energy_above_hull_meV_per_atom": 65, "magnetic_order": "antiferromagnetic"}, "notes_on_the_results": {"notes": ["By Löwdin's projections, Nb's d orbitals hold 2.91 electrons, and dxy + dx²−y² − (dxz + dyz)/2 − dz² is −0.05, with z along the axis of Vzz. These counts move charge from anions to cations, so they compare only between sites with like neighbours, and to about 0.03 electron. A positive imbalance makes Vzz more positive, but uneven p orbitals, which aren't counted, often outweigh it.", "Where the asymmetry is near 1, Vzz's sign and axis say little.", "The remaining notes are on the crystal's structure and ground state.", "The crystal's relaxation began in space group R3 with 36 atoms in the primitive cell, and didn't keep that symmetry.", "The electrons with a U may settle in several states, and this is the lowest that a search found in this cell."]}, "run_times": {"this_property": ["r²SCAN+U single point with electric field gradients (72 atoms, 72 k-points, spin-polarised): 30 min on 16 vCPUs (Intel Xeon).", "r²SCAN+U single point (72 atoms, 72 k-points, spin-polarised): 9.8 min on 32 vCPUs (AMD EPYC).", "Together these used 13 vCPU-hours."]}}